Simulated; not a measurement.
{"formula": "NaSi6", "space_group": "Cmcm", "property": "plasma frequency and Fermi velocity", "method": {"name": "r²SCAN", "program": "The DFT code and BoltzTraP2 26.3.1", "known_error": "In our tests on 28 metals, its plasma frequencies missed the measured ones by 13% in the median and were mostly too high, most of all in the magnets Fe and FeSn, at 1.7 and 2.6 times the measured."}, "notes": ["BoltzTraP2 interpolated the bands from 147 irreducible k-points. The sums over the Fermi surface are at 300 K, without spin–orbit coupling. The plasma frequency is Drude's, unscreened. All electrons are taken to have one mean free path λ, which isn't calculated. Correlations that make electrons heavier are left out."], "structure": {"cell": {"a": 4.085, "b": 10.589, "c": 12.324}, "sites": [["Na", "4c", 0, 0.2126, 0.25], ["Si", "8f", 0, 0.067, 0.6541], ["Si", "8f", 0, 0.2557, 0.5493], ["Si", "8f", 0, 0.473, 0.5942]], "relaxed_in": "r²SCAN", "starting_structure": "a calculated one from the Materials Project"}, "values": {"plasma_frequency_eV": 4.02, "rms_fermi_velocity_1e5_m_per_s": 6.77, "resistivity_times_mean_free_path_1e-16_ohm_m2": 23.1, "lowest_plasma_frequency_eV": 2.11, "highest_plasma_frequency_eV": 5.94, "resistivity_times_mean_free_path_along_best_axis_1e-16_ohm_m2": 12.7, "resistivity_times_mean_free_path_along_worst_axis_1e-16_ohm_m2": 55.9}, "ground_state": {"method": "r²SCAN", "program": "dft", "energy_above_hull_meV_per_atom": 63, "magnetic_order": "none"}, "notes_on_the_results": {"notes": ["The plasma frequency is 5.94 eV along a, 2.95 along c and 2.11 along b, with a root mean square of 4.02. On their own k-mesh, these sums have 0.26 states per eV and atom at the Fermi level.", "The resistivity times λ is 12.7 × 10⁻¹⁶ Ω m² along a, 30.1 along c and 55.9 along b, with a harmonic mean of 23.1."]}, "run_times": {"this_property": ["r²SCAN single point with band energies, 3 runs (14 atoms, 160 k-points): from 7 s (bands at 68 k-points) to 16 s (bands at 320 k-points) on 16 vCPUs (AMD EPYC), summing to 36 s.", "BoltzTraP2, band interpolation and Boltzmann transport, 2 runs (14 atoms, 6 bands): 5 s (68 irreducible k-points) and 8 s (147 irreducible k-points) on 4 vCPUs (Intel Xeon).", "Together these used 10 vCPU-minutes."]}}